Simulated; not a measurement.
{"material": "Fm-3m PtIn₂(111) on R3m NiS(11-20)", "family": "joints between two conductors", "design": {"substrate": "NiS", "film": "PtIn2", "fit": 1}, "method": "One abrupt interface between two stoichiometric slabs in vacuum, at 0 K, with the film strained to the substrate. Indices are on the axes of each space group's standard setting. Each crystal was relaxed beforehand in r²SCAN+rVV10 in VASP. The learned potential PET-MAD ranked its faces and endings, and with D3 chose the arrangement, and but for magnetic metals and some other magnets set the film's thinning and inner displacements and each slab's far face, which DFT holds as they are. r²SCAN+rVV10 in our DFT code (PAW, 480 eV, dipole correction) relaxed up to 6 Å on each side of the interface, and the same atoms of each slab alone, for up to three pairs of endings. The values are those of the pair whose joined cell has the lowest energy in that DFT, once their unlike far faces are allowed for. The joined cells have the same atoms, and what one far face costs more than another is taken from single points of the same method, on slabs as wide as one repeat of the ending, which have those far faces, as the potential relaxed them, under the same top.", "check_against_measurements": {"summary": "The works were compared with published values for 30 pairs. The 6 pairs of solid elements, whose values rest on estimated surface energies, were 0.27 J/m² off (root mean square), but the 24 of a metal on a carbide, nitride or boride, mostly measured as liquid drops and then raised by 28% (the median by which the solid metals' calculated surface energies exceed their liquids' measured surface tensions), were 1.3 J/m² too high on average, and their differences hardly beat predicting none (1.15 against 1.26 J/m²). The work functions of 41 faces, nearly all of elements, were 0.31 eV off, and 0.11 eV too low on average. Works between other compounds, and the distance, are unchecked. About a fifth of the library was added after this comparison: most of its magnets, ordered alloys and semimetals, every crystal of over 24 atoms, and those with Pr, Nd or a noble gas.", "properties": {"work of separation": {"bar": "missed, with an error in a change of 1.18 J/m², against a bar of 0.45 and 1.44 for predicting no change", "least_change_taken_as_resolved": "1.45 J/m²"}, "contact potential": {"bar": "missed, with an error in a change of 0.41 eV, against a bar of 0.30 and 0.82 for predicting no change", "least_change_taken_as_resolved": "0.45 eV"}}}, "warnings": ["Nothing tests how far the two crystals would react in time, or whether this interface could be grown. Other faces, endings or oxygen contents can give very different values."], "caution": "Some of these results are doubtful; see the notes after them.", "substrate": {"formula": "NiS", "space_group": "R3m", "lattice_lengths_A": [9.471, 9.471, 3.118], "face": "(11-20)", "cells_in_the_ending": 1, "outer_planes_before_relaxing": "S, Ni at 0.3 Å, NiS at 1.6 Å, Ni at 2.8 Å", "on_the_relaxed_bare_face": "each element's outermost atom lies at a depth of 0.0 Å for S and 0.6 Å for Ni", "bare_work_function_eV": 5.51}, "film": {"formula": "PtIn2", "space_group": "Fm-3m", "lattice_lengths_A": [6.387, 6.387, 6.387], "face": "(111)", "cells_in_the_ending": 1, "outer_planes_before_relaxing": "In, Pt at 0.9 Å, In at 1.8 Å", "on_the_relaxed_bare_face": "each element's outermost atom lies at a depth of 0.0 Å for In and 1.0 Å for Pt", "note": "The lattice lengths are the unstrained crystal's, and the bare levels the strained film's.", "bare_work_function_eV": 4.23}, "fit": "5 cells of PtIn₂(111) on 5 of NiS(11-20), with [1-21] along [1-105], in 85.2 Å² and 150 atoms; the film is strained by +1.4% and −4.9% in the plane and +2.5% along its normal", "values": {"work_of_separation_J_per_m2": 1.16, "shortest_distance_across_A": 2.39, "contact_potential_eV": -1.28}, "standard_errors": {}, "definitions": {"work_of_separation_J_per_m2": "The energy to part the interface into two relaxed slabs, with the film still strained.", "shortest_distance_across_A": "The shortest distance between an atom of the substrate and one of the film.", "contact_potential_eV": "The film's work function less the substrate's, on the bare faces that join."}, "search": ["the learned potential PET-MAD, with D3's dispersion, relaxed 48 placings of 3 pairs of endings, and has a work of separation of 1.29 J/m² for this one", "NiS ends, before relaxing and in one cell of its face, in S, Ni at 0.3 Å, NiS at 1.6 Å, Ni at 2.8 Å", "PtIn₂ ends, before relaxing and in one cell of its face, in In, Pt at 0.9 Å, In at 1.8 Å"], "other_endings": ["in the same DFT with NiS ending in Ni, S at 0.3 Å, S at 1.9 Å, Ni at 2.2 Å, which ranks 0.13 J/m² behind: contact potential −1.44 eV and work of separation 1.21 J/m², with a bare work function of 5.67 eV for NiS and In–S nearest across (its joined cell's furthest atom, of Ni, moved 1.28 Å; less sure, for a rearranged joined cell and a rearranged bare slab)", "in the same DFT with NiS ending in NiS, Ni at 1.2 Å, S at 1.6 Å, which ranks 0.18 J/m² behind: contact potential −1.14 eV and work of separation 0.97 J/m², with a bare work function of 5.37 eV for NiS and In–S nearest across (its joined cell's furthest atom, of Ni, moved 0.82 Å)"], "bonding": "shortest distance across 2.39 Å (Pt–S, the film's atom first); contacts within 1.17 times their covalent radii and 0.7 Å of both atoms' shortest: Pt–S 2.3 per nm² at 2.39–2.66 Å, In–Ni 7.0 per nm² at 2.60–3.09 Å, In–S 4.7 per nm² at 2.60–2.80 Å", "structure": {"cell_A": [[-5.196, -5.468, 0.0], [10.392, -5.468, 0.0], [0.0, 0.0, 43.2]], "symbols": "S Ni Ni S Ni S S Ni Ni S Ni S S Ni Ni S Ni S S Ni Ni S Ni S S Ni Ni S Ni S S Ni Ni S Ni S S Ni Ni S Ni S S Ni Ni S Ni S S Ni Ni S Ni S S Ni Ni S Ni S S Ni Ni S Ni S S Ni Ni S Ni S S Ni Ni S Ni S S Ni Ni S Ni S S Ni Ni S Ni S In Pt In In Pt In In Pt In In Pt In In Pt In In Pt In In Pt In In Pt In In Pt In In Pt In In Pt In In Pt In In Pt In In Pt In In Pt In In Pt In In Pt In In Pt In In Pt In In Pt In", "substrate_atoms": 90, "positions_from_the_learned_potential_A": [[-0.97, -4.79, 7.61], [-0.49, -0.76, 8.24], [-2.2, -4.09, 9.36], [8.33, -7.4, 9.16], [0.01, -0.67, 10.71], [-0.62, -4.52, 10.93], [7.72, -7.28, 12.51], [-1.04, -3.45, 12.86], [-1.04, -1.29, 14.1], [0.45, -4.57, 14.1], [-1.04, -3.45, 15.35], [7.71, -7.27, 15.69], [-0.57, -4.64, 17.17], [0.04, -0.69, 17.57], [-2.04, -3.96, 18.66], [8.63, -7.29, 18.83], [-0.2, -0.81, 20.08], [-0.7, -4.41, 20.32], [2.15, -4.79, 7.61], [-2.56, -6.23, 8.24], [0.92, -4.09, 9.36], [1.06, -1.93, 9.16], [-2.07, -6.14, 10.71], [2.5, -4.52, 10.93], [0.45, -1.81, 12.51], [2.08, -3.45, 12.86], [2.08, -1.29, 14.1], [3.56, -4.57, 14.1], [2.08, -3.45, 15.35], [0.45, -1.82, 15.7], [2.54, -4.61, 17.25], [-2.19, -6.16, 17.58], [0.99, -4.05, 18.76], [1.38, -1.85, 18.95], [-2.13, -6.19, 20.1], [2.46, -4.52, 20.43], [-4.09, -4.79, 7.61], [6.79, -6.23, 8.24], [5.08, -9.56, 9.36], [5.21, -7.4, 9.16], [7.28, -6.14, 10.71], [-3.74, -4.52, 10.93], [4.6, -7.28, 12.51], [6.23, -8.92, 12.86], [6.23, -6.76, 14.1], [-2.67, -4.57, 14.1], [6.23, -8.92, 15.35], [4.62, -7.28, 15.69], [-3.73, -4.44, 17.33], [7.16, -6.12, 17.57], [5.07, -9.47, 18.72], [5.48, -7.35, 19.04], [7.17, -6.25, 20.12], [-3.77, -5.38, 21.29], [5.27, -4.79, 7.61], [0.55, -6.23, 8.24], [4.04, -4.09, 9.36], [-1.02, -7.4, 9.16], [1.05, -6.14, 10.71], [5.62, -4.52, 10.93], [-1.63, -7.28, 12.51], [5.19, -3.45, 12.86], [-0.0, -6.76, 14.1], [6.68, -4.57, 14.1], [5.19, -3.45, 15.35], [-1.65, -7.29, 15.7], [5.67, -4.42, 17.33], [1.04, -6.23, 17.63], [4.11, -4.0, 18.82], [-0.73, -7.31, 18.83], [0.68, -6.13, 20.15], [5.52, -4.81, 20.77], [8.38, -4.79, 7.61], [3.67, -6.23, 8.24], [7.15, -4.09, 9.36], [2.1, -7.4, 9.16], [4.17, -6.14, 10.71], [3.54, -9.99, 10.93], [1.49, -7.28, 12.51], [3.11, -8.92, 12.86], [3.11, -6.76, 14.1], [4.6, -10.04, 14.1], [3.11, -8.92, 15.35], [1.5, -7.3, 15.71], [8.72, -4.61, 17.19], [4.33, -6.1, 17.5], [7.31, -4.02, 18.82], [2.23, -7.34, 19.2], [3.9, -6.17, 19.98], [3.62, -10.04, 20.35], [2.72, -3.39, 35.59], [1.0, -5.25, 34.68], [0.31, -2.74, 33.68], [0.99, -5.21, 31.89], [0.31, -2.71, 30.91], [2.74, -3.48, 29.92], [0.31, -2.66, 28.11], [2.74, -3.47, 27.14], [0.97, -5.3, 26.16], [2.74, -3.46, 24.3], [0.91, -5.32, 23.44], [0.15, -2.83, 22.28], [10.0, -5.57, 35.59], [8.27, -7.44, 34.68], [7.59, -4.93, 33.68], [8.27, -7.39, 31.89], [7.59, -4.9, 30.91], [10.02, -5.67, 29.92], [7.58, -4.85, 28.11], [10.05, -5.64, 27.14], [8.33, -7.5, 26.2], [10.16, -5.5, 24.35], [8.31, -7.4, 23.48], [7.74, -4.9, 22.67], [-1.43, -4.48, 35.59], [-3.16, -6.35, 34.68], [6.55, -9.3, 33.68], [-3.16, -6.3, 31.89], [6.55, -9.27, 30.91], [-1.41, -4.58, 29.92], [6.54, -9.22, 28.11], [-1.45, -4.56, 27.12], [-3.11, -6.48, 26.07], [-1.58, -4.51, 24.28], [-3.15, -6.54, 23.25], [6.38, -8.29, 21.8], [1.68, -7.76, 35.59], [5.16, -4.16, 34.68], [-0.73, -7.11, 33.68], [5.15, -4.11, 31.89], [-0.73, -7.08, 30.91], [1.7, -7.86, 29.92], [-0.73, -7.04, 28.11], [1.68, -7.81, 27.14], [5.14, -4.19, 26.1], [1.66, -7.8, 24.4], [5.18, -4.17, 23.23], [-0.67, -7.19, 22.21], [5.84, -6.67, 35.59], [4.12, -8.53, 34.68], [3.43, -6.02, 33.68], [4.11, -8.49, 31.89], [3.43, -5.99, 30.91], [5.86, -6.77, 29.92], [3.42, -5.94, 28.11], [5.86, -6.71, 27.17], [4.13, -8.6, 26.23], [5.89, -6.6, 24.47], [4.22, -8.45, 23.51], [3.35, -6.12, 22.51]], "relaxed_positions_A": [[-0.97, -4.79, 7.61], [-0.49, -0.76, 8.24], [-2.2, -4.09, 9.36], [8.33, -7.4, 9.16], [0.01, -0.67, 10.71], [-0.62, -4.52, 10.93], [7.72, -7.28, 12.51], [-1.04, -3.45, 12.86], [-1.04, -1.29, 14.1], [0.45, -4.57, 14.1], [-1.04, -3.45, 15.35], [7.72, -7.28, 15.7], [-0.57, -4.63, 17.18], [0.03, -0.69, 17.57], [-2.04, -3.95, 18.67], [8.65, -7.28, 18.82], [-0.22, -0.78, 20.1], [-0.67, -4.4, 20.32], [2.15, -4.79, 7.61], [-2.56, -6.23, 8.24], [0.92, -4.09, 9.36], [1.06, -1.93, 9.16], [-2.07, -6.14, 10.71], [2.5, -4.52, 10.93], [0.45, -1.81, 12.51], [2.08, -3.45, 12.86], [2.08, -1.29, 14.1], [3.56, -4.57, 14.1], [2.08, -3.45, 15.35], [0.45, -1.82, 15.71], [2.53, -4.6, 17.25], [-2.18, -6.15, 17.56], [0.99, -4.07, 18.78], [1.36, -1.85, 19.0], [-2.12, -6.15, 20.06], [2.5, -4.47, 20.42], [-4.09, -4.79, 7.61], [6.79, -6.23, 8.24], [5.08, -9.56, 9.36], [5.21, -7.4, 9.16], [7.28, -6.14, 10.71], [-3.74, -4.52, 10.93], [4.6, -7.28, 12.51], [6.23, -8.92, 12.86], [6.23, -6.76, 14.1], [-2.67, -4.57, 14.1], [6.23, -8.92, 15.35], [4.62, -7.28, 15.7], [-3.73, -4.45, 17.32], [7.19, -6.14, 17.59], [5.09, -9.46, 18.74], [5.49, -7.34, 19.02], [7.21, -6.24, 20.12], [-3.74, -5.37, 21.29], [5.27, -4.79, 7.61], [0.55, -6.23, 8.24], [4.04, -4.09, 9.36], [-1.02, -7.4, 9.16], [1.05, -6.14, 10.71], [5.62, -4.52, 10.93], [-1.63, -7.28, 12.51], [5.19, -3.45, 12.86], [-0.0, -6.76, 14.1], [6.68, -4.57, 14.1], [5.19, -3.45, 15.35], [-1.64, -7.29, 15.7], [5.65, -4.46, 17.32], [1.04, -6.23, 17.63], [4.1, -3.99, 18.82], [-0.71, -7.3, 18.82], [0.7, -6.12, 20.19], [5.58, -4.74, 20.68], [8.38, -4.79, 7.61], [3.67, -6.23, 8.24], [7.15, -4.09, 9.36], [2.1, -7.4, 9.16], [4.17, -6.14, 10.71], [3.54, -9.99, 10.93], [1.49, -7.28, 12.51], [3.11, -8.92, 12.86], [3.11, -6.76, 14.1], [4.6, -10.04, 14.1], [3.11, -8.92, 15.35], [1.5, -7.3, 15.72], [8.72, -4.59, 17.22], [4.25, -6.12, 17.52], [7.27, -4.03, 18.85], [2.25, -7.33, 19.21], [3.94, -6.14, 20.0], [3.63, -9.99, 20.38], [2.69, -3.39, 35.57], [0.97, -5.26, 34.67], [0.28, -2.75, 33.66], [0.96, -5.21, 31.87], [0.28, -2.72, 30.89], [2.71, -3.49, 29.9], [0.27, -2.67, 28.1], [2.7, -3.48, 27.12], [0.94, -5.32, 26.14], [2.71, -3.48, 24.27], [0.89, -5.36, 23.43], [0.18, -2.87, 22.35], [9.97, -5.58, 35.57], [8.24, -7.45, 34.67], [7.56, -4.93, 33.66], [8.24, -7.4, 31.87], [7.55, -4.9, 30.89], [9.99, -5.68, 29.9], [7.55, -4.86, 28.1], [10.01, -5.66, 27.14], [8.29, -7.52, 26.17], [10.15, -5.48, 24.36], [8.33, -7.38, 23.47], [7.71, -4.9, 22.7], [-1.46, -4.49, 35.57], [-3.19, -6.35, 34.67], [6.52, -9.31, 33.66], [-3.19, -6.31, 31.87], [6.52, -9.28, 30.89], [-1.44, -4.59, 29.9], [6.51, -9.23, 28.1], [-1.48, -4.56, 27.11], [-3.14, -6.49, 26.08], [-1.61, -4.51, 24.26], [-3.19, -6.53, 23.3], [6.39, -8.28, 21.8], [1.65, -7.77, 35.57], [5.12, -4.17, 34.67], [-0.76, -7.12, 33.66], [5.12, -4.12, 31.87], [-0.76, -7.09, 30.89], [1.67, -7.87, 29.9], [-0.76, -7.04, 28.1], [1.65, -7.83, 27.13], [5.11, -4.21, 26.1], [1.66, -7.81, 24.37], [5.16, -4.17, 23.24], [-0.74, -7.2, 22.24], [5.81, -6.67, 35.57], [4.08, -8.54, 34.67], [3.4, -6.03, 33.66], [4.08, -8.5, 31.87], [3.4, -6.0, 30.89], [5.83, -6.77, 29.9], [3.39, -5.95, 28.1], [5.82, -6.72, 27.16], [4.11, -8.61, 26.22], [5.89, -6.61, 24.45], [4.21, -8.45, 23.5], [3.34, -6.12, 22.52]], "largest_force_eV_per_A": 0.028}, "notes_on_the_results": {"warnings": ["The crystals have begun to react or mix, and the values include that. These atoms have lost at least half of their shortest bonds to their own crystal, and are bonded to the other: 1 S of NiS (from Ni to Pt).", "The comparison with measurements ranked the pairs of endings by their works of separation less the learned potential's costs of cutting their faces, and wasn't repeated with this ranking."]}, "run_times": ["structure search with the learned potential PET-MAD and D3 (150 atoms): 387 s on 16 vCPUs (AMD EPYC).", "r²SCAN+rVV10 relaxation of a slab in our DFT code, 7 runs (60 to 150 atoms): 50 to 486 s each on 16 vCPUs (AMD EPYC).", "r²SCAN+rVV10 single point of a slab in our DFT code, 3 runs (150 atoms): 207 to 529 s each on 60 vCPUs (AMD EPYC, Intel Xeon).", "r²SCAN+rVV10 single point of a slab in our DFT code, 4 runs (60 to 90 atoms): 58 to 188 s each on 16 vCPUs (AMD EPYC).", "r²SCAN+rVV10 single points of two or three slabs that differ in their far faces, for the ranking, in our DFT code, 2 runs (18 to 24 atoms): 62 to 122 s each on 16 vCPUs (Intel Xeon)."]}